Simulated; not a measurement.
{"formula": "RbTlCdBr6", "space_group": "P312", "property": "band gap", "method": {"name": "HSE06, without phonons or spin–orbit coupling, but for the values that name the coupling", "program": "dft", "known_error": "In our tests on 31 oxides and halides of Zn, Cd, Ga, In, Ge, Sn or Sb, HSE06's gap was nearly always narrower than the measured one, by 0.55 eV on average."}, "notes": ["HSE06's band edges were sought on its k-mesh, at points where the ground state's bands lie at or near their edges, and where its own levels pointed to a narrower gap. So a place that symmetry doesn't fix is usually taken from those bands, and is only rough.", "The change that spin–orbit coupling makes to the gap is from HSE06 made self-consistent with it.", "Coordinates of k are in the reciprocal axes of the conventional cell."], "structure": {"cell": {"a": 7.13, "c": 7.357}, "sites": [["Rb", "1a", 0, 0, 0], ["Tl", "1d", "1/3", "2/3", 0.5], ["Cd", "1f", "2/3", "1/3", 0.5], ["Br", "6l", 0.0007, 0.3728, 0.2808]], "relaxed_in": "r²SCAN+rVV10", "starting_structure": "a calculated one from the Alexandria database"}, "values": {"band_gap_eV": 2.66, "gap_type": "indirect", "valence_top_at": "near k = (0.17, −0.08, 0.42)", "conduction_bottom_at": "Γ", "least_direct_gap_eV": 2.71, "least_direct_gap_at": "Γ", "band_gap_with_spin_orbit_eV": 2.52, "least_direct_gap_with_spin_orbit_eV": 2.56}, "ground_state": {"method": "r²SCAN+rVV10", "program": "dft", "energy_above_hull_meV_per_atom": 31, "band_gap_eV": 2.0, "band_gap_with_spin_orbit_eV": 1.88, "magnetic_order": "none"}, "run_times": {"this_property": ["HSE06 single point with band energies, 2 runs (9 atoms): 34 s (12 k-points, bands at 2 k-points) and 47 s (48 k-points, bands at 4 k-points) on 16 vCPUs (Intel Xeon).", "HSE06+SOC single point with band energies (9 atoms, 12 k-points, bands at 2 k-points): 2.5 min on 16 vCPUs (Intel Xeon).", "Together these used 62 vCPU-minutes."]}}